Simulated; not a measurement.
{"formula": "NaInO2", "space_group": "R-3m", "property": "Seebeck coefficient against doping and temperature", "of": {"carriers": "holes"}, "method": {"name": "Boltzmann equation at a constant relaxation time, on r²SCAN's bands with spin–orbit coupling", "program": "The DFT code and BoltzTraP2 26.3.1", "known_error": "In our only tests with gaps over 1 eV in r²SCAN, on three oxides and TiCoSb, whose gaps reach 2.2 eV, it fell short of all 14 measured coefficients, typically by a third."}, "notes": ["BoltzTraP2 interpolated the bands from 373 k-points that symmetry leaves distinct, and misses further points near the edges by about 1 meV.", "Each mass is that of one parabolic band with as many holes and the same conductivity or Seebeck coefficient.", "The values without an axis are for grains of all orientations side by side.", "While one sign of carrier conducts, the coefficient depends on how the relaxation time changes with energy, and not on its length. The second set of values has scattering in proportion to the density of states, which in doped crystals missed measurements by more, nearly always falling short, and sometimes had the wrong sign.", "Doping only moves the Fermi level in the static crystal's bands, which is crude at 10²¹ per cm³. Phonon drag and polarons are left out, and whether the crystal can be so doped or so heated isn't calculated.", "The remaining notes are on the crystal's structure and ground state.", "The gap in r²SCAN is typically 20 to 30% too narrow, by our tests."], "caution": "Some of these results are doubtful; see the notes after them.", "structure": {"cell": {"a": 3.241, "c": 16.317}, "sites": [["Na", "3a", 0, 0, 0], ["In", "3b", 0, 0, 0.5], ["O", "6c", 0, 0, 0.2381]], "relaxed_in": "r²SCAN", "starting_structure": "a calculated one from the Materials Project"}, "values": {"net_doping_per_cm3": [1e+18, 1e+19, 1e+20, 1e+21], "seebeck_coefficient_microvolt_per_K": {"300 K": [840, 642, 444, 253], "600 K": [908, 710, 511, 313], "900 K": [937, 739, 540, 342]}, "seebeck_coefficient_with_scattering_by_density_of_states_microvolt_per_K": {"300 K": [743, 544, 349, 175], "600 K": [863, 665, 467, 275], "900 K": [918, 720, 522, 325]}, "seebeck_coefficient_by_axis_microvolt_per_K": {"a": {"300 K": [845, 646, 449, 256], "600 K": [905, 706, 508, 310], "900 K": [930, 732, 533, 335]}, "c": {"300 K": [787, 589, 392, 208], "600 K": [948, 750, 552, 360], "900 K": [1005, 807, 608, 412]}}, "conductivity_over_relaxation_time_1e18_per_ohm_m_s": {"300 K": [0.0093, 0.093, 0.93, 9.5], "600 K": [0.0084, 0.084, 0.84, 8.3], "900 K": [0.0072, 0.072, 0.72, 7.1]}, "conductivity_over_relaxation_time_by_axis_1e18_per_ohm_m_s": {"a": {"300 K": [0.013, 0.13, 1.3, 13], "600 K": [0.012, 0.12, 1.2, 12], "900 K": [0.0098, 0.098, 0.98, 9.7]}, "c": {"300 K": [0.0022, 0.022, 0.21, 1.9], "600 K": [0.0018, 0.018, 0.18, 1.8], "900 K": [0.002, 0.02, 0.2, 2.1]}}, "fermi_level_below_the_valence_band_top_eV": {"300 K": [-0.17, -0.11, -0.05, 0.02], "600 K": [-0.41, -0.29, -0.17, -0.05], "900 K": [-0.67, -0.49, -0.32, -0.13]}, "conductivity_mass_in_electron_masses": {"300 K": [3.0, 3.0, 3.0, 3.0], "600 K": [3.4, 3.4, 3.4, 3.4], "900 K": [3.9, 3.9, 3.9, 3.9]}, "seebeck_mass_in_electron_masses": {"300 K": [15, 15, 15, 15], "600 K": [12, 12, 12, 12], "900 K": [10, 10, 10, 10]}, "highest_power_factor_over_relaxation_time_1e10_W_per_m_K2_s": {"300 K": 61, "600 K": 81, "900 K": 84}, "doping_at_that_power_factor_per_cm3": {"300 K": 1e+21, "600 K": 1e+21, "900 K": 1e+21}, "seebeck_coefficient_at_that_power_factor_microvolt_per_K": {"300 K": 253, "600 K": 313, "900 K": 342}, "gap_of_these_bands_eV": 2.69}, "ground_state": {"method": "r²SCAN", "program": "dft", "energy_above_hull_meV_per_atom": 0, "magnetic_order": "none"}, "notes_on_the_results": {"notes": ["The bands have a gap of 2.69 eV, against a gap of 2.69 eV without spin–orbit coupling.", "Within 0.3 eV of their top, the valence bands have maxima at the zone-boundary point k = (0, 0, 1.5) (one valley, shared by 2 bands) and at the zone-boundary point k = (0, 0.5, 1) (3 valleys, 0.17 eV lower). Here k is in the reciprocal axes of the conventional cell. Valleys with a barrier of under 15 meV between them count as one.", "The highest power factor is sought among the dopings of 10¹⁷ to 10²¹ per cm³ that give the coefficient the carriers' own sign, and leave the Fermi level within 0.5 eV of the gap. At 300, 600 and 900 K it is still rising at one of those limits.", "The remaining notes are on the crystal's structure and ground state.", "Learned potentials relaxed some other structures of this formula and put them higher, and DFT didn't calculate them, so one may still be lower."]}, "run_times": {"this_property": ["r²SCAN+SOC single point with band energies, 3 runs (4 atoms, 196 k-points): from 7 s (bands at 22 k-points) to 13 s (bands at 289 k-points) on 4 vCPUs, summing to 29 s.", "BoltzTraP2, band interpolation and Boltzmann transport (4 atoms, 6 bands, 373 irreducible k-points): 13 s on 4 vCPUs (AMD EPYC).", "BoltzTraP2, band interpolation and search for valleys (4 atoms, 6 bands, 373 irreducible k-points): 6 s on 4 vCPUs (Intel Xeon).", "Together these used 3.2 vCPU-minutes."]}}